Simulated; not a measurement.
{"formula": "Tl3CaCd2F9", "space_group": "P-3m1", "property": "Bader charges", "method": {"name": "r²SCAN, with Bader's analysis of the density", "program": "our DFT code", "known_error": "In our tests on over 100 crystals, our DFT code's and VASP's mean charges of an element differed by 0.01 e in the median, and by about 0.3 e at most, in perchlorates, where our DFT code's match a calculation with all the electrons."}, "notes": ["A Bader charge is not an oxidation state: in a salt it's usually smaller, and in an alloy it also counts how the atoms share the space.", "Our own script averages the atoms' charges, and gives any maximum of the density on a bond between two like atoms of a non-metal or metalloid to those atoms.", "The values leave out spin–orbit coupling.", "The remaining notes are on the crystal's structure and ground state.", "Without spin–orbit coupling, the gap in r²SCAN of a halide of Tl or Pb is typically about 10% too narrow.", "With spin–orbit coupling a gap in r²SCAN is usually too narrow, so it needn't be nearer the real one than the gap without."], "values": {"mean_charges_e": {"Tl": 0.88, "Ca": 1.66, "Cd": 1.49, "F": -0.81}, "mean_basin_volumes_Å3": {"Tl": 28.9, "Ca": 11.1, "Cd": 13.5, "F": 15.0}}, "structure": {"cell": {"a": 6.248, "c": 7.674}, "sites": [["Tl", "1a", 0, 0, 0], ["Tl", "2d", "1/3", "2/3", 0.3126], ["Ca", "1b", 0, 0, 0.5], ["Cd", "2d", "1/3", "2/3", 0.83], ["F", "3e", 0.5, 0, 0], ["F", "6i", 0.1646, 0.8354, 0.6718]], "relaxed_in": "r²SCAN", "starting_structure": "a calculated one from the Alexandria database"}, "ground_state": {"method": "r²SCAN", "program": "our DFT code", "energy_above_hull_meV_per_atom": 19, "magnetic_order": "none"}, "run_times": {"this_property": ["Our DFT code, r²SCAN single point with Bader charges (15 atoms, 144 k-points): 24 s on 4 vCPUs (Intel Xeon)."]}}